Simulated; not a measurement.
{"formula": "C11H18N2O3S2", "space_group": "P-1", "property": "electric field gradients and quadrupole couplings", "method": {"name": "r²SCAN+rVV10", "program": "dft", "known_error": "In our tests on 74 crystals, 83 quadrupole couplings of various elements lay typically 10% from the measured ones, and within 25% four times in five, though small ones can be far off."}, "notes": ["The gradients are for atoms at rest. Vzz is the tensor's principal value of largest size. A coupling is the size of eQVzz/h, for the isotope's tabulated quadrupole moment Q (Stone, IAEA, INDC(NDS)-0833, 2021). A site's number counts its element's sites in the structure's order.", "Our tests had no ²H, and no ¹⁴N in a molecule. Where water or a CH₃, NH₃ or NH₄ group turns, a measured coupling is an average, and can be far smaller.", "The remaining notes are on the crystal's structure and ground state.", "In a crystal of molecules, the gap in r²SCAN+rVV10 was typically 35 to 45% narrower than by G₀W₀ in our tests."], "caution": "Some of these results are doubtful; see the notes after them.", "structure": {"cell": {"a": 7.904, "b": 8.159, "c": 11.186, "alpha": 88.56, "beta": 71.46, "gamma": 73.28}, "sites": [["C", "2i", 0.0485, 0.395, 0.3224], ["C", "2i", 0.0672, 0.3271, 0.1926], ["C", "2i", 0.1018, 0.579, 0.8479], ["C", "2i", 0.1539, 0.8968, 0.5974], ["C", "2i", 0.2253, 0.1574, 0.5748], ["C", "2i", 0.237, 0.7023, 0.5738], ["C", "2i", 0.2662, 0.6516, 0.7958], ["C", "2i", 0.3331, 0.1918, 0.9601], ["C", "2i", 0.3622, 0.623, 0.6535], ["C", "2i", 0.3644, 0.7445, 0.1283], ["C", "2i", 0.4548, 0.9412, 0.2438], ["H", "2i", 0.08, 0.19, 0.1921], ["H", "2i", 0.058, 0.5964, 0.9505], ["H", "2i", 0.1095, 0.5625, 0.4937], ["H", "2i", 0.1421, 0.4409, 0.8226], ["H", "2i", 0.1418, 0.1992, 0.5127], ["H", "2i", 0.1421, 0.2059, 0.672], ["H", "2i", 0.2194, 0.789, 0.8248], ["H", "2i", 0.2254, 0.8352, 0.1667], ["H", "2i", 0.3259, 0.6826, 0.4747], ["H", "2i", 0.3515, 0.1968, 0.5434], ["H", "2i", 0.3835, 0.7039, 0.0318], ["H", "2i", 0.3268, 0.9274, 0.311], ["H", "2i", 0.3706, 0.593, 0.8413], ["H", "2i", 0.4151, 0.4852, 0.6258], ["H", "2i", 0.3732, 0.6334, 0.1853], ["H", "2i", 0.4337, 0.0751, 0.2208], ["H", "2i", 0.4317, 0.0931, 0.7164], ["H", "2i", 0.4825, 0.673, 0.6273], ["O", "2i", 0.0105, 0.0262, 0.3653], ["O", "2i", 0.1594, 0.4668, 0.3383], ["O", "2i", 0.2897, 0.972, 0.5665], ["N", "2i", 0.0974, 0.6175, 0.579], ["N", "2i", 0.4979, 0.1702, 0.8691], ["S", "2i", 0.1829, 0.0867, 0.9534], ["S", "2i", 0.2888, 0.3442, 0.0856]], "relaxed_in": "r²SCAN+rVV10", "starting_structure": "a measured one from the Crystallography Open Database"}, "values": {"sites": {"C1": {"Vzz_1e21_V_per_m2": 3.7, "asymmetry": 0.44}, "C2": {"Vzz_1e21_V_per_m2": 2.6, "asymmetry": 0.49}, "C3": {"Vzz_1e21_V_per_m2": 1.33, "asymmetry": 0.8}, "C4": {"Vzz_1e21_V_per_m2": 3.47, "asymmetry": 0.99}, "C5": {"Vzz_1e21_V_per_m2": 5.14, "asymmetry": 0.03}, "C6": {"Vzz_1e21_V_per_m2": 2.49, "asymmetry": 0.42}, "C7": {"Vzz_1e21_V_per_m2": -0.85, "asymmetry": 0.82}, "C8": {"Vzz_1e21_V_per_m2": 1.99, "asymmetry": 0.79}, "C9": {"Vzz_1e21_V_per_m2": 1.18, "asymmetry": 0.35}, "C10": {"Vzz_1e21_V_per_m2": 3.46, "asymmetry": 0.13}, "C11": {"Vzz_1e21_V_per_m2": 3.45, "asymmetry": 0.13}, "H1": {"Vzz_1e21_V_per_m2": 2.6, "asymmetry": 0.06, "isotope": "2H", "quadrupole_coupling_size_MHz": 0.179, "highest_NQR_line_MHz": 0.137}, "H2": {"Vzz_1e21_V_per_m2": 2.74, "asymmetry": 0.05, "isotope": "2H", "quadrupole_coupling_size_MHz": 0.19, "highest_NQR_line_MHz": 0.144}, "H3": {"Vzz_1e21_V_per_m2": 2.69, "asymmetry": 0.25, "isotope": "2H", "quadrupole_coupling_size_MHz": 0.186, "highest_NQR_line_MHz": 0.151}, "H4": {"Vzz_1e21_V_per_m2": 2.68, "asymmetry": 0.04, "isotope": "2H", "quadrupole_coupling_size_MHz": 0.185, "highest_NQR_line_MHz": 0.141}, "H5": {"Vzz_1e21_V_per_m2": 2.73, "asymmetry": 0.1, "isotope": "2H", "quadrupole_coupling_size_MHz": 0.189, "highest_NQR_line_MHz": 0.146}, "H6": {"Vzz_1e21_V_per_m2": 2.71, "asymmetry": 0.09, "isotope": "2H", "quadrupole_coupling_size_MHz": 0.187, "highest_NQR_line_MHz": 0.145}, "H7": {"Vzz_1e21_V_per_m2": 2.61, "asymmetry": 0.02, "isotope": "2H", "quadrupole_coupling_size_MHz": 0.181, "highest_NQR_line_MHz": 0.136}, "H8": {"Vzz_1e21_V_per_m2": 2.72, "asymmetry": 0.09, "isotope": "2H", "quadrupole_coupling_size_MHz": 0.188, "highest_NQR_line_MHz": 0.145}, "H9": {"Vzz_1e21_V_per_m2": 2.65, "asymmetry": 0.06, "isotope": "2H", "quadrupole_coupling_size_MHz": 0.183, "highest_NQR_line_MHz": 0.14}, "H10": {"Vzz_1e21_V_per_m2": 2.81, "asymmetry": 0.08, "isotope": "2H", "quadrupole_coupling_size_MHz": 0.194, "highest_NQR_line_MHz": 0.15}, "H11": {"Vzz_1e21_V_per_m2": 2.77, "asymmetry": 0.09, "isotope": "2H", "quadrupole_coupling_size_MHz": 0.192, "highest_NQR_line_MHz": 0.148}, "H12": {"Vzz_1e21_V_per_m2": 2.77, "asymmetry": 0.09, "isotope": "2H", "quadrupole_coupling_size_MHz": 0.191, "highest_NQR_line_MHz": 0.148}, "H13": {"Vzz_1e21_V_per_m2": 2.75, "asymmetry": 0.03, "isotope": "2H", "quadrupole_coupling_size_MHz": 0.19, "highest_NQR_line_MHz": 0.144}, "H14": {"Vzz_1e21_V_per_m2": 2.75, "asymmetry": 0.02, "isotope": "2H", "quadrupole_coupling_size_MHz": 0.19, "highest_NQR_line_MHz": 0.144}, "H15": {"Vzz_1e21_V_per_m2": 2.69, "asymmetry": 0.07, "isotope": "2H", "quadrupole_coupling_size_MHz": 0.186, "highest_NQR_line_MHz": 0.142}, "H16": {"Vzz_1e21_V_per_m2": 2.67, "asymmetry": 0.07, "isotope": "2H", "quadrupole_coupling_size_MHz": 0.185, "highest_NQR_line_MHz": 0.142}, "H17": {"Vzz_1e21_V_per_m2": 2.83, "asymmetry": 0.08, "isotope": "2H", "quadrupole_coupling_size_MHz": 0.195, "highest_NQR_line_MHz": 0.15}, "H18": {"Vzz_1e21_V_per_m2": 2.73, "asymmetry": 0.03, "isotope": "2H", "quadrupole_coupling_size_MHz": 0.189, "highest_NQR_line_MHz": 0.143}, "O1": {"Vzz_1e21_V_per_m2": -14.8, "asymmetry": 0.04, "isotope": "17O", "quadrupole_coupling_size_MHz": 9.14, "highest_NQR_line_MHz": 2.74}, "O2": {"Vzz_1e21_V_per_m2": -13.7, "asymmetry": 0.42, "isotope": "17O", "quadrupole_coupling_size_MHz": 8.5, "highest_NQR_line_MHz": 2.47}, "O3": {"Vzz_1e21_V_per_m2": 15.5, "asymmetry": 0.4, "isotope": "17O", "quadrupole_coupling_size_MHz": 9.56, "highest_NQR_line_MHz": 2.79}, "N1": {"Vzz_1e21_V_per_m2": -7.83, "asymmetry": 0.45, "Vzz_axis": "at 88° to the line to its nearest atom, an H", "isotope": "14N", "quadrupole_coupling_size_MHz": 3.87, "highest_NQR_line_MHz": 3.34}, "N2": {"Vzz_1e21_V_per_m2": -8.08, "asymmetry": 0.04, "Vzz_axis": "at 90° to its shortest bond (to C)", "isotope": "14N", "quadrupole_coupling_size_MHz": 3.99, "highest_NQR_line_MHz": 3.04}, "S1": {"Vzz_1e21_V_per_m2": 19.8, "asymmetry": 0.95, "isotope": "33S", "quadrupole_coupling_size_MHz": 33.2, "highest_NQR_line_MHz": 18.9}, "S2": {"Vzz_1e21_V_per_m2": -21.8, "asymmetry": 0.79, "isotope": "33S", "quadrupole_coupling_size_MHz": 36.5, "highest_NQR_line_MHz": 20.1}}}, "ground_state": {"method": "r²SCAN+rVV10", "program": "dft", "energy_above_hull_meV_per_atom": 167, "magnetic_order": "none"}, "notes_on_the_results": {"notes": ["By Löwdin's projections, N1's p orbital along the axis of Vzz holds 1.62 electrons, and the two across it 1.24 each on average; N2's p orbital along the axis of Vzz holds 1.53 electrons, and the two across it 1.17 each on average. These counts move charge from anions to cations, so they compare only between sites with like neighbours, and to about 0.03 electron. In our tests such counts followed large changes of a gradient, but not always those of about 10%.", "Where the asymmetry is near 1, Vzz's sign and axis say little.", "The remaining notes are on the crystal's structure and ground state.", "Its volume ends 5% smaller than in the measured structure from which it began. The calculation leaves out thermal and zero-point expansion."]}, "run_times": {"this_property": ["r²SCAN+rVV10 single point with electric field gradients (72 atoms, 75 k-points): 31 s on 16 vCPUs (AMD EPYC).", "r²SCAN+rVV10 single point (72 atoms, 75 k-points): 54 s on 16 vCPUs (AMD EPYC).", "Together these used 23 vCPU-minutes."]}}